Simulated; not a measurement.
{"material": "amorphous Sn₆₅In₂₄Zn₁₁ oxide", "nominal_atomic_percent": {"In": 8.66, "O": 63.9, "Sn": 23.47, "Zn": 3.97}, "how_its_cells_were_made": "The learned potential PET-MAD-S 1.6 cooled 6 melts of about 99 atoms (starting temperature 3500 to 3900 K) at 76 to 260 K/ps, with its pressure corrected to DFT's, to 45% of their starting temperature, and then to 300 K in a few ps. VASP, in r²SCAN+rVV10 without spin, then relaxed each glass's atoms and volume at 0 K. Springs kept the hot anions from pairing. So fast a quench leaves more disorder than a real glass has, and the composition may really crystallise or unmix.", "cells": 6, "density": {"method": "The volume that VASP's r²SCAN+rVV10 gave after the learned potential's quench.", "known_error": "It was 4% from the measured density (root mean square) in 45 oxide glasses and dense films.", "g_per_cm3": 6.58}, "thermal_conductivity": {"method": "Calculated by the harmonic theory of Allen and Feldman, in r²SCAN+rVV10 without spin, by our plane-wave PAW DFT code. That relaxed each cell's atoms again at its volume, to 0.003 eV/Å, and found its force constants by perturbation theory, at 500 eV and Γ. They were interpolated to 4×4×4 wavevectors, with the long-ranged forces of the Born charges. A mode's diffusivity sums its couplings to the others by the heat flux, and we gave that sum's delta function a Gaussian's standard deviation of 1 to 1.1 meV, which is four spacings of the lower half of the modes. The modes have Bose–Einstein statistics, and the structure is frozen at every temperature. Anharmonicity, the long free paths of sound waves, any electrons' heat and a film's interfaces are left out.", "known_error": "It usually reads low, and it failed its check on films. For about 55 bulk oxide glasses at room temperature, it gave a median 0.8 of the measured value, and 0.65 to 1.1 for eight in ten. About a quarter of those were measured as diffusivities, which we multiplied by our own heat capacities. For 19 oxide and nitride films the median was 0.8 too, but that range was 0.5 to 1.6, and it predicted the changes between one laboratory's films no better than assuming none. In–Zn and In–Ga–Zn oxides read 0.45 to 0.75, and no oxide of Hf or Zr could be checked. Other temperatures are nearly unchecked, and the cold values can be much lower still, as Si₃N₄'s was at 100 K.", "numerical_tests": "In tests on three to fourteen oxide cells each, other k-points, a higher cutoff or HSE06 moved the value at 300 K by under 2%. Twice the atoms moved Al₂O₃'s by 2%, and SiO₂'s by −1 ± 8%. VASP's force constants, with our own sum, agreed within 3% in two cells.", "cautions": ["Some of these results are doubtful; see the notes after them."], "at_300_k_w_per_m_k": 0.798, "its_standard_error_over_the_cells": 0.03, "by_cell_at_300_k_w_per_m_k": {"1": 0.845, "2": 0.791, "3": 0.769, "4": 0.689, "5": 0.859, "6": 0.836}, "thermal_diffusivity_at_300_k_mm2_per_s": 0.321, "by_temperature_w_per_m_k": {"100 K": 0.433, "150 K": 0.577, "200 K": 0.678, "250 K": 0.749, "300 K": 0.798, "400 K": 0.859, "500 K": 0.892, "600 K": 0.912}, "notes_on_the_results": {"cautions": ["In cell 6, the Bragg reflections are near or over our limit for a glass, so there may be some crystalline order."]}}, "minimum_thermal_conductivity": {"method": "Cahill and Pohl's formula, for comparison, with the speeds of sound from Voigt's averages of VASP's r²SCAN+rVV10 elastic constants. For those a learned potential proposed how the ions follow a strain.", "known_error": "For about 75 oxides and nitrides, the value at 300 K was a median 1.0 times the measured one, and 0.7 to 1.6 for eight in ten. Such cells' Young's moduli average about a fifth under the measured ones, so the speeds are probably a tenth low.", "longitudinal_and_transverse_speeds_km_per_s": [5.09, 2.6], "at_300_k_w_per_m_k": 0.94, "at_high_temperature_w_per_m_k": 1.0}, "thermodynamics": {"method": "Our harmonic sums over the same r²SCAN+rVV10 modes of our DFT code, at constant volume.", "known_error": "They weren't checked against measurements. They leave out anharmonicity, expansion, the glass transition and the configurational entropy.", "heat_capacity_j_per_g_k": {"100 K": 0.162, "150 K": 0.239, "200 K": 0.3, "250 K": 0.345, "300 K": 0.377, "400 K": 0.419, "500 K": 0.442, "600 K": 0.456}, "vibrational_entropy_at_300_k_j_per_k_and_mole_of_atoms": 20.6, "zero_point_energy_mev_per_atom": 66.0}, "vibrations": {"method": "Our sums over the same harmonic r²SCAN+rVV10 modes and Allen–Feldman diffusivities of our DFT code, with the cells pooled. A participation ratio is 1 where all atoms share a mode's energy equally.", "known_error": "They weren't checked against measurements. In four cells of various glasses, VASP's wavenumbers agreed within about 5 cm⁻¹ (root mean square). So small a cell describes the lowest band poorly, and overstates a localised mode's participation ratio.", "columns": ["per cent of the modes", "their mean diffusivity in mm²/s", "per cent of the conductivity at 300 K", "their mean participation ratio at Γ", "per cent of the infrared intensity at Γ, by the Born charges of every cell"], "by_wavenumber_per_cm": {"0 to 50": [1.7, 0.831, 5.8, 0.13, 0.3], "50 to 100": [8.0, 0.481, 15.6, 0.26, 1.1], "100 to 150": [10.8, 0.429, 18.3, 0.31, 2.2], "150 to 200": [9.7, 0.391, 14.6, 0.37, 4.2], "200 to 250": [9.1, 0.31, 10.4, 0.39, 6.5], "250 to 300": [7.9, 0.243, 6.8, 0.36, 7.3], "300 to 350": [6.3, 0.21, 4.4, 0.31, 10.0], "350 to 400": [5.7, 0.204, 3.7, 0.25, 9.9], "400 to 450": [5.8, 0.231, 3.9, 0.25, 12.6], "450 to 500": [6.4, 0.266, 4.6, 0.28, 13.0], "500 to 550": [6.5, 0.268, 4.3, 0.27, 10.8], "550 to 600": [6.3, 0.239, 3.4, 0.26, 8.2], "600 to 650": [5.1, 0.227, 2.3, 0.23, 5.3], "650 to 700": [4.6, 0.164, 1.4, 0.16, 4.3], "700 to 750": [3.8, 0.098, 0.6, 0.1, 2.5], "750 to 800": [1.9, 0.047, 0.1, 0.04, 1.4], "800 to 850": [0.3, 0.011, 0.0, 0.02, 0.2], "850 to 900": [0.1, 0.002, 0.0, 0.02, 0.1]}}, "dielectric_response": {"method": "Perturbation theory in r²SCAN+rVV10 by our DFT code, on a shifted 2×2×2 mesh, with the ions' part from the harmonic modes at Γ. One soft mode can dominate that part in a cell, so these are medians over every cell.", "known_error": "These weren't themselves checked against measurements. In 356 oxide cells both constants were a median 2% above those of a method in VASP, whose static constant erred by about 25% against measured oxides. That one was 1.6 to 1.8 times too high for five of nine films with much La or Zr, and only 0.4 to 0.6 of the four highest measured constants, those of Nb₂O₅, SrTa₂O₆, LaLuO₃ and a bismuth borate.", "electronic_dielectric_constant": 4.36, "static_dielectric_constant": 16.5, "mean_born_charges_e": {"In": 3.36, "O": -2.09, "Sn": 4.08, "Zn": 2.22}}, "notes_on_the_results": {"remarks": ["1 of the 6 melts showed Bragg peaks at first, and ended amorphous only when cooled again, faster."]}, "run_times": ["r²SCAN+rVV10 relaxation, perturbation theory with a field and Allen–Feldman sums in our DFT code, 6 runs (97 to 102 atoms): 629 to 875 s each on 16 vCPUs (AMD EPYC)."]}